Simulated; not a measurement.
{"formula": "Ba3Y2MoO9", "space_group": "C2/c", "property": "electric field gradients and quadrupole couplings", "method": {"name": "r²SCAN", "program": "dft", "known_error": "In our tests on 74 crystals, 83 quadrupole couplings of various elements lay typically 10% from the measured ones, and within 25% four times in five, though small ones can be far off."}, "notes": ["The gradients are for atoms at rest. Vzz is the tensor's principal value of largest size. A coupling is the size of eQVzz/h, for the isotope's tabulated quadrupole moment Q (Stone, IAEA, INDC(NDS)-0833, 2021). A site's number counts its element's sites in the structure's order.", "The remaining notes are on the crystal's structure and ground state.", "The gap in r²SCAN is typically 20 to 30% too narrow, by our tests."], "values": {"sites": {"Ba1": {"Vzz_1e21_V_per_m2": -8.68, "asymmetry": 0.48, "isotope": "137Ba", "quadrupole_coupling_size_MHz": 49.5, "highest_NQR_line_MHz": 25.7}, "Ba2": {"Vzz_1e21_V_per_m2": -7.62, "asymmetry": 0.36, "isotope": "137Ba", "quadrupole_coupling_size_MHz": 43.5, "highest_NQR_line_MHz": 22.2}, "Y": {"Vzz_1e21_V_per_m2": 0.65, "asymmetry": 0.28}, "Mo": {"Vzz_1e21_V_per_m2": 1.81, "asymmetry": 0.63, "isotope": "95Mo", "quadrupole_coupling_size_MHz": 0.964, "highest_NQR_line_MHz": 0.271}, "O1": {"Vzz_1e21_V_per_m2": -3.51, "asymmetry": 0.16, "Vzz_axis": "towards a neighbouring Y", "isotope": "17O", "quadrupole_coupling_size_MHz": 2.17, "highest_NQR_line_MHz": 0.648}, "O2": {"Vzz_1e21_V_per_m2": -0.66, "asymmetry": 0.71, "Vzz_axis": "at 70° to its shortest bond (to Mo)", "isotope": "17O", "quadrupole_coupling_size_MHz": 0.406, "highest_NQR_line_MHz": 0.113}, "O3": {"Vzz_1e21_V_per_m2": 0.61, "asymmetry": 0.63, "Vzz_axis": "at 29° to its shortest bond (to Mo)", "isotope": "17O", "quadrupole_coupling_size_MHz": 0.379, "highest_NQR_line_MHz": 0.107}, "O4": {"Vzz_1e21_V_per_m2": 0.44, "asymmetry": 0.35, "Vzz_axis": "along a", "isotope": "17O", "quadrupole_coupling_size_MHz": 0.27, "highest_NQR_line_MHz": 0.079}, "O5": {"Vzz_1e21_V_per_m2": -2.64, "asymmetry": 0.28, "Vzz_axis": "towards a neighbouring Y", "isotope": "17O", "quadrupole_coupling_size_MHz": 1.63, "highest_NQR_line_MHz": 0.483}}}, "structure": {"cell": {"a": 10.475, "b": 5.981, "c": 14.75, "beta": 90.59}, "sites": [["Ba", "4e", 0, 0.0021, 0.25], ["Ba", "8f", 0.1657, 0.4988, 0.4132], ["Y", "8f", 0.1677, 0.4979, 0.6669], ["Mo", "4a", 0, 0, 0], ["O", "4e", 0, 0.4862, 0.25], ["O", "8f", 0.065, 0.2598, 0.5623], ["O", "8f", 0.0895, 0.1951, 0.0837], ["O", "8f", 0.1494, 0.0023, 0.4239], ["O", "8f", 0.23, 0.1955, 0.7338]], "relaxed_in": "r²SCAN", "starting_structure": "a guess, made by putting other elements into another crystal's structure, and relaxing or resizing it with learned potentials"}, "ground_state": {"method": "r²SCAN", "program": "dft", "energy_above_hull_meV_per_atom": 0, "magnetic_order": "none"}, "notes_on_the_results": {"notes": ["By Löwdin's projections, O1's p orbital along the axis of Vzz holds 1.69 electrons, and the two across it 1.65 each on average; O2's p orbital along the axis of Vzz holds 1.65 electrons, and the two across it 1.64 each on average; O5's p orbital along the axis of Vzz holds 1.68 electrons, and the two across it 1.66 each on average. These counts move charge from anions to cations, so they compare only between sites with like neighbours, and to about 0.03 electron. In our tests an imbalance of under 0.2 electron followed the gradient poorly."]}, "run_times": {"this_property": ["r²SCAN single point with electric field gradients (30 atoms, 80 k-points): 15 s on 16 vCPUs (AMD EPYC).", "r²SCAN single point (30 atoms, 80 k-points): 19 s on 16 vCPUs (AMD EPYC).", "Together these used 9.1 vCPU-minutes."]}}